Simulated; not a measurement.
{"formula": "Cs2K2BeAs2", "space_group": "R-3m", "property": "refractive index and optical absorption", "method": {"name": "r²SCAN+rVV10 by independent particles, moved to HSE06's gap, without excitons, local fields, phonons or spin–orbit coupling", "program": "dft", "known_error": "In our tests on 54 crystals with direct gaps over 1.2 eV, it missed the refractive index measured below the gap by 3% on average, while Abbe numbers were about a quarter too high, and absorption near the edge was often only half the measured."}, "notes": ["The onsets share the error of HSE06's gap. In our tests on 150 semiconductors to which it gave 1 to 4 eV, HSE06 missed the measured gap by 0.3 eV on average, and was up to about 1 eV too narrow in ionic ones.", "The remaining notes are on the crystal's structure and ground state.", "The gap in r²SCAN+rVV10 is typically 20 to 30% too narrow, by our tests."], "caution": "Some of these results are doubtful; see the notes after them.", "structure": {"cell": {"a": 6.014, "c": 25.371}, "sites": [["Cs", "6c", 0, 0, 0.3717], ["K", "6c", 0, 0, 0.2088], ["Be", "3a", 0, 0, 0], ["As", "6c", 0, 0, 0.0816]], "relaxed_in": "r²SCAN+rVV10", "starting_structure": "a calculated one from the Open Quantum Materials Database"}, "values": {"refractive_index_at_long_wavelengths": 2.22, "electronic_permittivity": 4.91, "refractive_index_at_589_nm": 2.54, "refractive_index_at_589_nm_by_polarisation": {"across c": 2.42, "along c": 2.78}, "birefringence_at_long_wavelengths": 0.175, "birefringence_at_589_nm": 0.358, "abbe_number": null, "onset_of_direct_absorption_at_1_per_μm_eV": 2.4, "onset_above_band_gap_eV": 0.66, "onset_of_direct_absorption_at_10_per_μm_eV": 2.67, "direct_absorption_at_589_nm_per_μm": 0.14, "efficiency_of_an_ideal_solar_cell_0.5_μm_thick_by_direct_absorption_percent": 11.6}, "ground_state": {"method": "r²SCAN+rVV10", "program": "dft", "energy_above_hull_meV_per_atom": 23, "magnetic_order": "none"}, "notes_on_the_results": {"notes": ["Every transition is moved up by 0.33 eV, which makes the least direct gap 1.98 eV, as in HSE06. The band gap in HSE06 is 1.74 eV, and without phonons nothing is absorbed between the two.", "The transition across r²SCAN+rVV10's least direct gap, at Γ, is forbidden or nearly so: its Kane energy 2|p|²/m is under 0.01 eV. The first transition at that point whose mean Kane energy is 1 eV or more lies 0.64 eV higher.", "Direct absorption that is under 1 per μm, but can still matter in a thick piece, begins at the least direct gap of 1.98 eV.", "Some polarisation reaches 1 per μm at 2.34 eV, and at 2.49 eV all of them do, a spread of 0.15 eV. By axis, it is first reached at 2.49 eV across c and 2.34 eV along c.", "Up to 9 eV, the mean ε₂, smoothed by 0.1 eV, has 5 peaks, of which the lowest in energy and the most prominent are 4.1 at 2.8 eV, 8.0 at 3.4 eV, 6.1 at 4.9 eV and 5.2 at 5.5 eV.", "Light of 589 nm lies above the direct gap, so the index there is the real part of a complex one, which we haven't tested and which can change fast with the wavelength. The mean index rises by 0.5284 from 656 to 486 nm, for an Abbe number of 2.9, which doesn't count, since the crystal absorbs at or near those wavelengths.", "Sunlight (AM1.5G) offers 21.4 mA/cm² above the band gap of 1.74 eV, of which a film 500 nm thick on a mirror, with no reflection at its front, absorbs 8.9 by direct transitions. With only the radiative loss of a perfect absorber with that gap, a film's efficiency would be 11.6%."]}, "run_times": {"this_property": ["HSE06 single point with band energies (7 atoms, 108 k-points, bands at 2 k-points): 40 s on 16 vCPUs (Intel Xeon).", "r²SCAN+rVV10 single point with independent-particle optics (7 atoms, 108 k-points, 79 bands, k·p interpolation between the k-points): 39 s on 4 vCPUs (Intel Xeon).", "r²SCAN+rVV10 single point with independent-particle optics (7 atoms, 108 k-points, 1 k-point for the optics, 16 empty bands): 24 s on 4 vCPUs (Intel Xeon).", "Together these used 15 vCPU-minutes."]}}